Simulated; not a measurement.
{"fragment": "CHCHCHC(C)CH", "formula": "C6H4", "face": "δ-Ni₂Si(100)", "about": "Part of a network of reactions for the thermal atomic layer deposition of Ni2Si on itself. The slab was cut from the crystal at rev-vdW-DF2's lattice (a = 5.016, b = 3.715, c = 7.040 Å), and is 6.9 Å thick, with its lowest 44% of atoms held and Ni outermost. In rev-vdW-DF2 it had the lowest surface energy, by only 1 to 3%, of 57 endings of 9 low-index faces that aren't polar, each in its smallest cell, at chemical potentials midway between those of the film's equilibria with its two neighbouring solids. In rev-vdW-DF2's tests of this slab with Cl, CO and an adatom, a finer k-mesh than the energies' moved an energy of adsorption by up to 0.007 eV (0.5%), a wider cell (where the site was the same) by 0.009 eV (0.7%), and more held layers by 0.07 eV (5.0%), where the percentages are of those energies' mean size. The film is taken to be this form of the crystal, though it may grow in another, or be amorphous.", "method": "Plane-wave PAW DFT. rev-vdW-DF2 made the structures and vibrations, from starts that learned potentials proposed, and r²SCAN+rVV10, optB88-vdW and RPBE are single points on those structures. optB88-vdW is close kin to rev-vdW-DF2, so their agreement shows little, and RPBE has no dispersion, so it binds large fragments too weakly. A star marks what is adsorbed. Each fragment is alone in its cell on a clean face, where a film that grows is crowded and rough. Energies are electronic, with no zero-point energy unless they say so. The slab is Ni48Si24, with its lowest 32 atoms held, in a cell of 1.05 nm² by 22.5 Å, with a dipole correction. Its k-mesh is 2×2 shifted for structures and 3×3 for energies, which are extrapolated from a Gaussian smearing of 0.2 eV. Each energy had a search for lower electronic states. rev-vdW-DF2's also tested for a magnet, and the other methods have spin only where it found one. Free molecules and solids were relaxed in rev-vdW-DF2 too, in cells and meshes of their own, and each method has one cutoff for them and the slab. Atoms count as bonded within 1.22 times the sum of their covalent radii plus 0.1 Å, and hollows of different stacking aren't told apart. Wavenumbers are with the slab held still, so by the reduced mass the stretch of a bond to one of its atoms is too low, by up to about half where that atom is much the lighter.", "search": "The learned potential PET-MAD relaxed 112 starts, which were made by docking it at random sites. It then tried 96 changes to the lowest. Another learned potential relaxed 144 more starts. DFT relaxed 5 of the proposed structures.", "known_errors": ["Against 9 binding energies of H, O and small molecules on Ru, Rh and Ir, derived from measurements, the mean absolute error was 0.33 eV (29% of the mean size) in rev-vdW-DF2, 0.49 (43%) in r²SCAN+rVV10, 0.33 (29%) in optB88-vdW and 0.29 (25%) in RPBE. In rev-vdW-DF2, all of them were too strong. RPBE's error is mostly that of NH₃ and two alkanes, which it binds too weakly or not at all. In rev-vdW-DF2, 7 differences between them of over 0.2 eV (0.61 on average) were 25% off, and 100% had the right sign. So rev-vdW-DF2 missed our pass mark (0.2 eV and 25%, with differences under 50% off and 85% right in sign). Trends between faces are barely tested. No measured case had a halogen, a precursor or a large ligand, or was on Mo or a compound.", "A random 75 early fragments were searched again, about three times as hard and from another seed. In rev-vdW-DF2 that found a state over 0.1 eV lower (3% of a mean formation energy) in 6 of them, by at most 0.8 eV. The larger ones among them had had about 50 to 65 starts on PET-MAD, where later ones have 112."], "first_starts_that_became_something_else_on_PET-MAD": {"cyclo[C(CHCHCH)CCH]*": 18, "cyclo[C(CH)CCHCHCH]*": 9, "cyclo[C(C)CHCHCHCH]*": 4, "[C]1[CH][C]1[CH]1[CH][CH]1*": 2, "others": 3}, "formation_energy_eV": {"reaction": "6 CH4(g) → CHCHCHC(C)CH* + 10 H2(g)", "rev-vdW-DF2": 7.75, "r²SCAN+rVV10": 8.54, "optB88-vdW": 7.73, "RPBE": 9.72, "range": "1.99 eV, 24% of their mean size (0.81 eV without RPBE)", "signs": "agree"}, "in_rev-vdW-DF2": {"bonded": "C to 3 Ni and 1 Si; C to 1 Ni and 1 Si (×2)", "bonds_to_the_slab_Å": {"C1–Si(s)": [1.87], "C1–Ni(s)": [1.96, 2.06, 2.08], "C3–Si(s)": [1.92], "C3–Ni(s)": [1.98], "C9–Si(s)": [1.86], "C9–Ni(s)": [2.14]}, "own_bonds_Å": {"C1–C2": 1.46, "C2–C3": 1.44, "C2–C5": 1.41, "C5–C7": 1.39, "C7–C9": 1.42}, "bader_charge_e": -2.56, "bader_charges_e": {"C1": -1.06, "C2": 0.01, "C3": -0.77, "C5": -0.02, "C7": -0.01, "C9": -0.82}, "work_function_eV": {"clean": 4.95, "with_it": 4.52}, "d_band_centre_of_the_bonded_atoms_when_clean_eV": -1.64, "largest_move_of_a_slab_atom_Å": 0.67, "wavenumbers_cm-1": "104 197 242 295 336 372 405 409 563 585 641 674 713 775 796 819 929 939 1023 1087 1152 1226 1252 1301 1452 1454 3013 3028 3031 3066", "poses_and_their_eV_above_it_on_the_structures_mesh": [["C to 3 Ni and 1 Si; C to 1 Ni and 1 Si (×2)", 0.0], ["C to 2 Ni and 1 Si; C to 1 Ni (×2); C to 1 Ni and 1 Si; C to 2 Ni", 0.04], ["C to 3 Ni and 1 Si; C to 1 Ni; C to 1 Ni and 1 Si; C to 2 Ni and 1 Si", 0.12], ["C to 3 Ni and 1 Si; C to 1 Ni; C to 1 Ni and 1 Si (×2)", 0.23], ["C to 2 Ni and 1 Si; C to 1 Ni; C to 2 Ni; C to 1 Ni and 1 Si", 0.24]], "structure_Å": "C1 0.00 0.00 -0.19; C2 0.51 -0.59 1.05; C3 1.24 -1.82 0.87; H4 1.64 -2.33 1.75; C5 0.46 0.09 2.29; H6 0.85 -0.45 3.16; C7 0.06 1.41 2.47; H8 0.13 1.80 3.49; C9 -0.45 2.30 1.49; H10 -0.88 3.23 1.87; Ni(s) 0.08 -0.86 -1.94; Ni(s) 1.59 0.91 -1.17; Si(s) -0.85 1.67 -0.21; Ni(s) -1.96 -0.40 -0.70; Si(s) 2.38 -1.29 -0.57; Ni(s) 0.60 -2.92 -0.65; Ni(s) 1.01 3.07 0.13"}, "run_times": ["a search for a fragment's poses with the learned potential PET-MAD (82 atoms): 536 s on 16 vCPUs (AMD EPYC).", "relaxations with a learned potential, and not DFT (82 atoms): 18 s on one shared H100.", "rev-vdW-DF2 relaxation of a slab, 6 runs (72 to 82 atoms): 23 to 247 s each on 16 vCPUs (AMD EPYC, Intel Xeon).", "rev-vdW-DF2 single point on a slab, with a search for lower electronic states, 4 runs (72 to 82 atoms): 21 to 630 s each on 16 vCPUs (AMD EPYC, Intel Xeon).", "r²SCAN+rVV10 single point on a slab, with a search for lower electronic states, 2 runs (72 to 82 atoms): 89 to 107 s each on 16 vCPUs (AMD EPYC).", "optB88-vdW single point on a slab, with a search for lower electronic states, 2 runs (72 to 82 atoms): 32 to 157 s each on 16 vCPUs (AMD EPYC, Intel Xeon).", "RPBE single point on a slab, with a search for lower electronic states, 2 runs (72 to 82 atoms): 26 to 81 s each on 16 vCPUs (AMD EPYC, Intel Xeon).", "rev-vdW-DF2 force constants of an adsorbate by finite differences in the DFT code, 2 runs (82 atoms): 419 to 1,237 s each on 16 vCPUs (AMD EPYC, Intel Xeon)."]}